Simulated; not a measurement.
{"formula": "YMgCo", "space_group": "C2/m", "property": "altermagnetism and spin splitting", "method": {"name": "r²SCAN", "program": "dft", "known_error": "Its classing of a given order agreed with a second analysis for all 137 antiferromagnets in our tests, so it is as sure as the calculated order and structure."}, "notes": ["The remaining notes are on the crystal's structure and ground state.", "r²SCAN puts the magnetic metals Cr, Fe and Co too low in energy beside many of their compounds, so one that has been made can seem unstable, most of all where that element is among its competing phases.", "r²SCAN can give a metal moments that are too large, or that the real one lacks, and can choose the wrong order."], "values": {"is_altermagnet": false, "largest_spin_moment_within_a_sphere_μB": 1.47}, "structure": {"cell": {"a": 13.108, "b": 3.833, "c": 5.314, "beta": 101.63}, "sites": [["Y", "4i", 0.1404, 0, 0.3302], ["Mg", "4i", 0.4194, 0, 0.2071], ["Co", "4i", 0.2351, 0, 0.892]], "relaxed_in": "r²SCAN", "starting_structure": "a calculated one from the Alexandria database"}, "ground_state": {"method": "r²SCAN", "program": "dft", "energy_above_hull_meV_per_atom": 70, "magnetic_order": "antiferromagnetic"}, "notes_on_the_results": {"notes": ["In the calculated order, spins are parallel out to 3.83 Å, and opposed in all of the Co–Co pairs at 4.67 Å and in all at 5.31 Å. The real crystal's pattern can be another.", "It isn't an altermagnet, since a translation takes one spin's atoms to the other's, which makes the two spins' bands the same at every k-point. None of the orders that were searched is one.", "The remaining notes are on the crystal's structure and ground state.", "Another structure of this formula, one from Alexandria in space group Cmcm, lies 55 meV per atom below the crystal."]}}